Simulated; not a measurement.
{"title": "SF₆ breaking its S–F bond, on bare InAs(110)", "sort": "an etchant's dissociation", "process": "chemical etching, by neutral molecules or atoms in a vacuum, with no ions, light or solvent", "equation": "the surface + SF₆(g) → F (on 1 As) + 2 F (each on 1 In) + SF₃ (near the surface, with no covalent bond to it), where the SF₃ is held as a cation, with a Bader charge of +0.7", "notation": "A star marks an atom that is bound to the rest of the solid, a dot a dangling bond, and (g) one molecule or atom in the gas.", "surface": "bare InAs(110).", "molecules": ["SF₆, sulfur hexafluoride"], "series": [{"series": "A molecule breaks one of its bonds on a bare surface (the surface: bare InAs(110))", "what_changes": "the etchant", "here": "SF₆"}, {"series": "A molecule breaks one of its bonds on a bare surface (the etchant: SF₆)", "what_changes": "the surface and its site", "here": "bare InAs(110)"}], "method": {"slab": "The slab was cut from the bulk crystal, with 5 atomic layers and a bare, relaxed back. The lowest 2 are held. For this record DFT relaxed all but the 24 held atoms of the slab's 60 (In₃₀As₃₀), in a periodic cell of 12.90 by 12.16 Å at 90° (1.57 nm²) that is 27.5 Å high. The cell's sides and the held atoms' places were set beforehand, with our DFT code, another plane-wave PAW code.", "dft": "Plane-wave PAW DFT in VASP 6.6.1, with a cutoff of 500 eV, a 2×2 mesh of k-points shifted from Γ by 0.5 and 0.5 of a step, Gaussian smearing of 0.01 eV and a dipole correction. Each gas is one molecule in a box, at the same cutoff. The PAW datasets are VASP's As_GW, As_d, F_GW_new, In_d and S_h, whose projectors are applied in real space on slabs. Of an element's two, the one with the d shell as valence is for its atoms in the bonds that the search named, those that leave, those bound to N, O or F before the step, and a gas's. Structures were converged on r²SCAN+rVV10's own forces, to 0.03 eV/Å unless a doubt says otherwise, by our optimiser, in which a learned potential only chooses the next point. Each energy is then a single point from a fresh start, with its total moment held at a whole number. Where a closed shell on a slab had orbitals that polarise easily, or a narrow gap, a start with opposed moments was tried too, and a triplet if that won, if the gap was narrow or, in r²SCAN+rVV10, if one atom had filled and empty levels close together. A molecule with a small gap was tried at other total moments. Other methods began from r²SCAN+rVV10's moments, and on a slab kept an open shell's total. The lowest state is given, and that search can miss a lower one. The values in HSE06-D3(BJ), rev-vdW-DF2 and RPBE are such single points on r²SCAN+rVV10's structures, and not those methods' own minima or saddles. RPBE has no dispersion term, so can put a state that dispersion binds, as it does a large adsorbed molecule, far too high. Short launches in RPBE start each run, seed its spins, and print the charges of r²SCAN+rVV10's orbitals, which they then hold still. Their energies and forces, of which VASP can warn, aren't used. HSE06's exact exchange is on VASP's coarser grid (PRECFOCK = Fast), which by an estimate puts about 1% of such cases off by 0.02 to 0.05 eV, or over 10% of a small value.", "search": "Paths were searched with the potential PET-MAD (PET-MAD-S 1.6, learned from r²SCAN without spin), with D3(BJ) added. From 3 choices of reacting atoms it relaxed 108 poses with the bonds half made, tried to climb from 18 of them to saddles, and drove the bonds from 10 other starts, and found 22 paths, repeats included. The choices were of these sorts: with only F drawn to In; with F drawn to In and S to As; with F drawn to In and S to In. 4 of the lowest paths were then tried in DFT. The record gives one that runs downhill from the gas if there is one, and otherwise the lowest, preferring those without side reactions. Each saddle has a negative curvature in DFT, and was followed down on both sides. A lower path, or another reaction altogether, may exist. Any barrier between the gas and the path's start wasn't searched for in DFT. Beside those counts, a second search from 35 new starts, with another learned potential, offered DFT one further path. The lowest product was also sought by a second search, from new starts.", "zero_point_terms": "They are harmonic, from the vibrations of 11 atoms at and around the reacting bonds, with all the others held. DFT's are from central differences of 0.03 Å, which soften the turning of an X–H, so that a free H₂'s or HF's reads up to about 200i cm⁻¹. "}, "known_errors": ["This sort of step hasn't been checked against measurements. Where 17 saddles from the same search were set against experiments, mostly for small molecules on silicon and metals, r²SCAN+rVV10's energy from the gas was off by 0.38 eV on average (70% of their mean size), and too low in 16. These checks, and any counts of repeated searches, are from calculations in our DFT code, another code. The quickest 26 of 28 steps that were searched afresh in both codes had the same sort of outcome, though in one a search found only a part of the path. Their r²SCAN+rVV10 barriers and other energies differed by a mean 0.018 eV (under 2%), and by at most 0.05 eV but for two reaction energies (0.13 and 0.28 eV), whose searches probably found different products. The other 2 weren't compared.", "In a random 44 steps with a whole barrier, a harder search from another seed moved that by a mean 0.04 eV (3%), and lowered no highest saddle by over 0.05 eV, but in two it found only a barrier 0.3 or 0.5 eV (5 or 48%) higher. Of eight with a partial or stray path, it lowered one by 1.05 eV (75% of those barriers' mean). Of 11 with no barrier, it gave a saddle in one. ", "Energies are electronic ones, extrapolated to no smearing, with no zero-point, thermal or entropy terms and no spin–orbit coupling. They hold for this slab and coverage, and the slab's size wasn't varied for this case.", "The usual search tries only some starts, at nearby pairs of sites, so for a dissociation it can miss a much easier route, such as an attack from another side or by a farther atom."], "doubts": ["Some of these results are doubtful; see the notes after them."], "reacting_bonds": {"mechanism_searched": "One S–F bond parts. The halves were drawn towards open atoms of the surface, but are free to end anywhere, or to part further.", "site_and_mechanism": "with only F drawn to In", "bonds_to_break": ["F62–S61"], "pairs_that_the_search_drew_together": ["In49–F62"]}, "outcome": "One saddle was found on the path. The lowest product found with no other bond of the gas parted is F (on 1 In) + SF₅ (on 1 As).", "values": [{"quantity": "barrier", "definition": "The energy of the saddle less that of the path's start.", "eV": {"r²SCAN+rVV10": 0.79, "HSE06-D3(BJ)": null, "rev-vdW-DF2": 0.26, "RPBE": 0.38}, "agreement": "The slab's 2 methods with dispersion span 0.53 eV, or 67% of r²SCAN+rVV10's value.", "zero_point_term_to_add_eV": {"r²SCAN+rVV10": -0.14}}, {"quantity": "saddle's energy from the gas", "definition": "The energy of the saddle less that of the reactants apart. It's negative where the saddle lies below the gas's level.", "eV": {"r²SCAN+rVV10": 0.5, "HSE06-D3(BJ)": null, "rev-vdW-DF2": 0.03, "RPBE": 0.54}, "agreement": "The slab's 2 methods with dispersion agree on the sign, and span 0.47 eV, or 94% of r²SCAN+rVV10's value. RPBE, without dispersion, has the same sign as r²SCAN+rVV10.", "zero_point_term_to_add_eV": {"r²SCAN+rVV10": -0.14}}, {"quantity": "reverse barrier", "definition": "The energy of the saddle less that of the path's end.", "eV": {"r²SCAN+rVV10": 2.43, "HSE06-D3(BJ)": null, "rev-vdW-DF2": 2.29, "RPBE": 2.26}, "agreement": "The slab's 2 methods with dispersion span 0.14 eV, or 6% of r²SCAN+rVV10's value.", "zero_point_term_to_add_eV": {"r²SCAN+rVV10": 0.01}}, {"quantity": "largest rise", "definition": "Each method's own largest rise from one state to a later one, between the reactants and the products, among the states that it calculated. In r²SCAN+rVV10 it's from the path's start to the saddle.", "eV": {"r²SCAN+rVV10": 0.79, "HSE06-D3(BJ)": null, "rev-vdW-DF2": 0.26, "RPBE": 0.54}, "agreement": "The slab's 2 methods with dispersion span 0.53 eV, or 67% of r²SCAN+rVV10's value.", "zero_point_term_to_add_eV": {"r²SCAN+rVV10": -0.14}}, {"quantity": "adsorption energy", "definition": "The energy of the path's start less that of the reactants apart. It's negative where the gas binds, before it reacts. Only places near the reacting sites were searched.", "eV": {"r²SCAN+rVV10": -0.29, "HSE06-D3(BJ)": -0.3, "rev-vdW-DF2": -0.23, "RPBE": 0.16}, "agreement": "The slab's 3 methods with dispersion agree on the sign, and span 0.07 eV, or 24% of r²SCAN+rVV10's value. RPBE, without dispersion, has the opposite sign to r²SCAN+rVV10.", "zero_point_term_to_add_eV": {"r²SCAN+rVV10": 0.01}}, {"quantity": "reaction energy", "definition": "The energy of the path's end less that of the reactants apart. It's negative where the step releases energy. The product is the minimum in which this path ends, and may not be the lowest.", "eV": {"r²SCAN+rVV10": -1.93, "HSE06-D3(BJ)": -1.74, "rev-vdW-DF2": -2.27, "RPBE": -1.72}, "agreement": "The slab's 3 methods with dispersion agree on the sign, and span 0.53 eV, or 27% of r²SCAN+rVV10's value. RPBE, without dispersion, has the same sign as r²SCAN+rVV10.", "zero_point_term_to_add_eV": {"r²SCAN+rVV10": -0.14}}, {"quantity": "reaction energy to the lowest product found, with no further reaction", "definition": "The energy of the same bond's splitting, to the lowest product of a separate search over sites and conformers, which a learned potential proposed and DFT relaxed. No path to that product was calculated. This case's series take this value. Its route or site: with F drawn to In and S to As. In it In49 is bonded to F62, As59, As43 and As55; As55 is bonded to S61, In51, In40 and In49; S61 is bonded to F67, F63, F65, F64, F66 and As55; F62 is bonded to In49. The path's own product is lower, but has reacted further.", "eV": {"r²SCAN+rVV10": -1.27, "HSE06-D3(BJ)": -1.14, "rev-vdW-DF2": -1.46, "RPBE": -0.78}, "agreement": "The slab's 3 methods with dispersion agree on the sign, and span 0.32 eV, or 25% of r²SCAN+rVV10's value. RPBE, without dispersion, has the same sign as r²SCAN+rVV10."}], "rate_constants": {"about": "log₁₀ of rates in s⁻¹ over one saddle at one site, by harmonic transition-state theory. Each takes its method's energies, and r²SCAN+rVV10's quantum vibrations of the atoms that the zero-point terms cover, with those under 50 cm⁻¹ raised to that. The spread is that of the methods with dispersion. It isn't the whole error, since tunnelling, other paths, anharmonic motion and the other atoms' entropy are left out. None is given where a barrier is too low for the theory, or from a molecule that the method binds by under 3kT. They haven't been checked against measurements, and aren't rates of growth or etching.", "tables": [{"of": "From the gas over the saddle. It's for a free site and an ideal gas at 1 Torr, and holds while adsorbed molecules mostly desorb again. None is given where they would mostly fill the site.", "rates": [{"celsius": 25, "log10_per_second": {"r²SCAN+rVV10": -4.3, "rev-vdW-DF2": 3.8, "RPBE": -5.0}, "spread_in_decades": 8.1}, {"celsius": 250, "log10_per_second": {"r²SCAN+rVV10": -0.7, "rev-vdW-DF2": 3.9, "RPBE": -1.1}, "spread_in_decades": 4.6}, {"celsius": 600, "log10_per_second": {"r²SCAN+rVV10": 1.5, "rev-vdW-DF2": 4.2, "RPBE": 1.2}, "spread_in_decades": 2.7}]}, {"of": "From the path's start over the saddle. The molecule can desorb instead, so this doesn't rank gases by how readily they react.", "rates": [{"celsius": 25, "log10_per_second": {"r²SCAN+rVV10": 1.7, "rev-vdW-DF2": 10.8, "RPBE": null}, "spread_in_decades": 9.1}, {"celsius": 250, "log10_per_second": {"r²SCAN+rVV10": 6.9, "rev-vdW-DF2": 12.1, "RPBE": null}, "spread_in_decades": 5.2}, {"celsius": 600, "log10_per_second": {"r²SCAN+rVV10": 9.8, "rev-vdW-DF2": null, "RPBE": null}}]}, {"of": "Backwards from the path's end over the saddle. ", "rates": [{"celsius": 25, "log10_per_second": {"r²SCAN+rVV10": -28.9, "rev-vdW-DF2": -26.6, "RPBE": -26.1}, "spread_in_decades": 2.3}, {"celsius": 250, "log10_per_second": {"r²SCAN+rVV10": -11.2, "rev-vdW-DF2": -9.9, "RPBE": -9.6}, "spread_in_decades": 1.3}, {"celsius": 600, "log10_per_second": {"r²SCAN+rVV10": -1.8, "rev-vdW-DF2": -1.0, "RPBE": -0.9}, "spread_in_decades": 0.8}]}]}, "notes": ["HSE06-D3(BJ) gave no energy for the saddle. Its calculation crashed, or ran out of time or memory."], "states": {"about": "All of these are r²SCAN+rVV10's, unless a key names another method. An atom's number is its place in the cell, and a bonded neighbour is any atom within about 1.3 times the sum of the covalent radii, which at a saddle can be a mere contact. Energies count from the surface before the step, with any arriving gas far away. An imaginary wavenumber is from DFT's curvature along a direction that the optimiser's model gave, so its size is roughly a lower limit. A slab's gap and edges are those of the whole thin slab at its k-points, surface states and underside included, so they aren't the material's own. Those points omit Γ, so they can overstate even the slab's gap, and serve only to compare states. Where a molecule has no bound empty level, its LUMO is a state of its box. The dipole is the whole cell's, and is positive where its positive end is on top. Bader's charges are from VASP's smooth valence density, in basins that critic2 found, and in tests lay up to 0.23 e from those of our DFT code (about 6% of Si's, and 10% of H's). ", "in_order": [{"state": "the surface before the step", "is": "a minimum", "bonded_neighbours_Å": {"In49": "As43 2.60, As55 2.61, As59 2.61"}, "bader_charges_e": {"In49": 0.71}, "gap_eV": {"r²SCAN+rVV10": 1.68, "HSE06-D3(BJ)": 1.99}, "band_edges_from_the_vacuum_eV": {"r²SCAN+rVV10": {"highest_filled": -5.4, "lowest_empty": -3.72}, "HSE06-D3(BJ)": {"highest_filled": -5.54, "lowest_empty": -3.55}}, "dipole_e_Å": 0.0}, {"state": "the arriving gas", "is": "a molecule of SF₆", "lengths_Å": {"F62–S61": 1.57}, "bonded_neighbours_Å": {"S61": "F64 1.57, F65 1.57, F66 1.57, F67 1.57, F63 1.57, F62 1.57", "F62": "S61 1.57"}, "bader_charges_e": {"S61": 3.95, "F62": -0.66}, "homo_lumo_gap_eV": {"r²SCAN+rVV10": 8.13, "HSE06-D3(BJ)": 9.95}}, {"state": "the path's start", "is": "a minimum", "energy_eV": -0.29, "lengths_Å": {"F62–S61": 1.6, "In49–F62": 2.86}, "bonded_neighbours_Å": {"In49": "As43 2.61, As55 2.61, As59 2.61", "S61": "F63 1.57, F67 1.57, F64 1.57, F65 1.57, F66 1.58, F62 1.60", "F62": "S61 1.60"}, "bader_charges_e": {"In49": 0.76, "S61": 3.92, "F62": -0.68, "sum over the atoms from the gas": -0.05}, "gap_eV": {"r²SCAN+rVV10": 1.68, "HSE06-D3(BJ)": 1.99}, "dipole_e_Å": 0.11}, {"state": "the saddle", "is": "a saddle", "energy_eV": 0.5, "lengths_Å": {"F62–S61": 1.87, "In49–F62": 2.26}, "imaginary_wavenumber_per_cm": 316, "bonded_neighbours_Å": {"In49": "F62 2.26, As55 2.62, As59 2.63, As43 2.64", "S61": "F66 1.58, F67 1.58, F64 1.62, F65 1.66, F63 1.79, F62 1.87", "F62": "S61 1.87, In49 2.26"}, "bader_charges_e": {"In49": 0.92, "S61": 3.08, "F62": -0.63, "sum over the atoms from the gas": -0.63}, "gap_eV": {"r²SCAN+rVV10": 0.88}, "dipole_e_Å": -0.26}, {"state": "the path's end", "is": "a minimum", "energy_eV": -1.93, "lengths_Å": {"F62–S61": 2.15, "In49–F62": 2.12}, "bonded_neighbours_Å": {"In49": "F62 2.12, As55 2.62, As59 2.64, As43 2.67", "S61": "F66 1.54, F64 1.57, F67 1.57", "F62": "In49 2.12"}, "bader_charges_e": {"In49": 0.99, "S61": 2.63, "F62": -0.73, "sum over the atoms from the gas": -1.45}, "gap_eV": {"r²SCAN+rVV10": 1.61, "HSE06-D3(BJ)": 1.96}, "dipole_e_Å": -0.15, "other_bonds_since_the_reactants": "In51–F65 and As56–F63 formed, and S61–F63 and S61–F65 parted"}]}, "structures": {"about": "Positions in Å of the reacting groups and the atoms that hold them, with the vacuum along +z. The minima and saddles are r²SCAN+rVV10's. The slab is periodic in its plane, so two bonded atoms may be printed a cell apart.", "the path's start": "As43 4.30 -1.54 12.70; In49 4.30 0.43 14.41; In51 8.59 0.43 14.41; As55 6.45 1.72 15.13; As56 6.45 -4.36 15.14; As59 2.15 1.72 15.13; S61 4.44 -1.50 18.01; F62 4.26 -1.59 16.42; F63 4.55 -3.07 18.07; F64 2.88 -1.60 18.18; F65 6.00 -1.40 17.81; F66 4.33 0.07 17.91; F67 4.62 -1.41 19.56", "the saddle": "As43 4.30 -1.51 12.77; In49 4.32 0.38 14.62; In51 8.56 0.46 14.47; As55 6.45 1.82 15.12; As56 6.45 -4.62 14.91; As59 2.14 1.75 15.16; S61 5.41 -1.70 17.71; F62 4.25 -0.90 16.48; F63 5.86 -2.91 16.47; F64 4.18 -2.62 18.20; F65 6.64 -0.72 17.17; F66 4.99 -0.57 18.73; F67 6.39 -2.37 18.76", "the path's end": "As43 4.29 -1.46 12.79; In49 4.36 0.38 14.72; In51 8.52 0.38 14.73; As55 6.44 1.91 15.14; As56 6.45 -4.88 14.60; As59 2.15 1.75 15.17; S61 6.41 -1.72 17.37; F62 4.69 -0.97 16.31; F63 6.45 -4.02 16.18; F64 5.28 -2.32 18.29; F65 8.16 -0.96 16.34; F66 6.40 -0.33 18.04; F67 7.53 -2.31 18.31"}, "notes_on_the_results": {"doubts": ["By the path's end, S61–F63 and S61–F65 parted too. The search didn't ask for that, and the energies include it."]}, "run_times": ["search for the step's paths with the learned potential PET-MAD and D3(BJ) (67 atoms): 2,201 s on 16 vCPUs (AMD EPYC).", "starts for a second search with the learned potential PET-MAD and D3(BJ) (67 atoms): 202 s on 8 vCPUs (AMD EPYC).", "searches for saddles and their ends with a learned potential, and not DFT (67 atoms): 111 s on one shared H100.", "single points on a second search's paths with the learned potential PET-MAD and D3(BJ) (67 atoms): 20 s on 4 vCPUs (Intel Xeon).", "r²SCAN+rVV10 relaxation in VASP, with the learned potential PET-MAD choosing the steps, 7 runs (60 to 67 atoms): 763 to 2,450 s each on 32 vCPUs (AMD EPYC, Intel Xeon).", "r²SCAN+rVV10 single point in VASP, after a rough start in RPBE, 10 runs (60 to 67 atoms): 494 to 5,353 s each on 32 vCPUs (AMD EPYC, Intel Xeon).", "r²SCAN+rVV10 relaxation of a molecule in VASP, with the learned potential PET-MAD choosing the steps (7 atoms): 392 s on 8 vCPUs (AMD EPYC).", "r²SCAN+rVV10 single point of a molecule in VASP, after a rough start in RPBE (7 atoms): 112 s on 8 vCPUs (AMD EPYC).", "r²SCAN+rVV10 search for saddles and their ends in VASP, with the learned potential PET-MAD choosing the steps (67 atoms): 55,829 s on 32 vCPUs (AMD EPYC).", "search for the lowest product with the learned potential PET-MAD and D3(BJ) (67 atoms): 257 s on 16 vCPUs (AMD EPYC).", "first guesses at the step's saddles with the learned potential PET-MAD and D3(BJ) (67 atoms): 158 s on 16 vCPUs (AMD EPYC).", "relaxations with a learned potential, and not DFT (67 atoms): 41 s on one shared H100.", "checks of the proposed structures with the learned potential PET-MAD and D3(BJ) (67 atoms): 11 s on 8 vCPUs (Intel Xeon).", "rev-vdW-DF2 single point in VASP, after a rough start in RPBE, 5 runs (60 to 67 atoms): 762 to 1,917 s each on 32 vCPUs (AMD EPYC, Intel Xeon).", "RPBE single point in VASP, after a rough start in RPBE, 5 runs (60 to 67 atoms): 655 to 2,678 s each on 32 vCPUs (AMD EPYC, Intel Xeon).", "HSE06-D3(BJ) single point in VASP, after a rough start in RPBE, 4 runs (60 to 67 atoms): 3,355 to 11,442 s each on 32 vCPUs (AMD EPYC, Intel Xeon).", "rev-vdW-DF2 single point of a molecule in VASP, after a rough start in RPBE (7 atoms): 43 s on 8 vCPUs (AMD EPYC).", "RPBE single point of a molecule in VASP, after a rough start in RPBE (7 atoms): 21 s on 8 vCPUs (AMD EPYC).", "HSE06-D3(BJ) single point of a molecule in VASP, after a rough start in RPBE (7 atoms): 34 s on 8 vCPUs (Intel Xeon).", "a single point in VASP, with no result as it passed its time limit, 2 runs: 54,004 s each on 32 vCPUs (AMD EPYC).", "r²SCAN+rVV10 force constants by finite differences in VASP, 4 runs (60 to 67 atoms): 8,221 to 12,571 s each on 32 vCPUs (AMD EPYC, Intel Xeon).", "r²SCAN+rVV10 force constants by finite differences in VASP (7 atoms): 1,352 s on 8 vCPUs (Intel Xeon)."]}